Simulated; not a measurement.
{"formula": "Sr2Au2Sn3", "space_group": "Cmcm", "property": "relaxed structure and formation energy", "method": {"name": "r²SCAN", "program": "dft", "known_error": "On alloys and other crystals with few anions or none in our tests, it missed measured formation enthalpies by 0.05 eV per atom and volumes by 1.5% on average. Its competing phases and elements may have used any of our builds. Put on one zero, their energies agreed within 0.13 meV per atom in nine of ten, but about one magnetic run in fifty ended in another state."}, "notes": ["A learned potential took the relaxation's first steps, and DFT finished it. No distortion of lower symmetry was looked for, except any that an order of spins or orbitals brings, so the crystal may be unstable against one.", "The values with spin–orbit coupling rest on a further run, with no atom moved. All the others leave it out.", "The hull is built from a list of measured and predicted phases of these elements, in the same method. Most of those were relaxed by a learned potential and then loosely by DFT, which in a few left the potential's cell as it was.", "In our tests the cohesive energies of 22 transition metals missed by 0.4 eV per atom on average, and a compound carries its elements' errors in proportion.", "The states at the Fermi level are averaged over about 0.1 eV.", "A label such as Sr1 counts that element's sites, in the structure's order.", "The formation energy is relative to fcc Sr (ferromagnetic in r²SCAN, unlike the real metal; the moments lower that metal by about 8 meV per Sr atom), fcc Au and grey Sn.", "Our list of phases has no other structure of this formula, so none was compared.", "r²SCAN puts grey tin, the reference for Sn, about 0.1 eV per atom too far below white tin, the metal (against the real difference in Mehl et al., arXiv:2010.07168). So a metal's formation energy can be about 0.1 eV too high for each Sn atom, as our fit to measured intermetallics also finds, with a wide scatter. That changes its energy above the hull only where elemental Sn is a competing phase."], "structure": {"cell": {"a": 4.839, "b": 20.96, "c": 7.508}, "sites": [["Sr", "4c", 0, 0.0573, 0.25], ["Sr", "4c", 0, 0.8374, 0.25], ["Au", "8f", 0, 0.3115, 0.5585], ["Sn", "4c", 0, 0.2266, 0.25], ["Sn", "8f", 0, 0.4364, 0.064]], "relaxed_in": "r²SCAN", "before_relaxation": {"source": "a calculated one from the Alexandria database", "space_group": "Cmcm", "cell": {"a": 4.858, "b": 21.148, "c": 7.58}, "sites": [["Sr", "4c", 0, 0.0557, 0.25], ["Sr", "4c", 0, 0.8373, 0.25], ["Au", "8f", 0, 0.3106, 0.556], ["Sn", "4c", 0, 0.2247, 0.25], ["Sn", "8f", 0, 0.4361, 0.0633]]}}, "values": {"formation_energy_eV_per_atom": -0.623, "energy_above_hull_meV_per_atom": 76, "cohesive_energy_eV_per_atom": 3.51, "band_gap_eV": 0.0, "states_at_fermi_level_per_eV_per_atom": 0.34, "unenhanced_sommerfeld_coefficient_mJ_per_K2_per_mol_of_atoms": 0.81, "density_g_per_cm3": 8.07, "volume_Å3_per_atom": 27.2, "magnetic_order": "none", "formation_energy_with_spin_orbit_eV_per_atom": -0.625, "band_gap_with_spin_orbit_eV": 0.0, "states_at_fermi_level_with_spin_orbit_per_eV_per_atom": 0.34, "dimensions_of_bonding": 3, "is_polar": false, "nearest_neighbours_Å": {"Au–Sn": 2.77, "Sr–Sn": 3.35}, "neighbours": {"Sr1": "9 Sn (4 at 3.38, 1 at 3.55 and 4 at 3.77 Å)", "Sr2": "6 Sn (2 at 3.35 and 4 at 3.48 Å) and 6 Au (4 at 3.39 and 2 at 3.44 Å) [2 more Sn at 3.99 Å]", "Au": "4 Sn (1 at 2.77, 1 at 2.92 and 2 at 2.93 Å), 1 Au at 2.88 Å and 3 Sr (2 at 3.39 and 1 at 3.44 Å)", "Sn1": "6 Au (2 at 2.92 and 4 at 2.93 Å) and 3 Sr (2 at 3.35 and 1 at 3.55 Å) [2 more Sr at 3.99 Å]", "Sn2": "1 Au at 2.77 Å, 2 Sn at 2.79 and 2.83 Å and 6 Sr (2 at 3.38, 2 at 3.48 and 2 at 3.77 Å)"}, "lowest_mixture_of_other_formulas": [{"formula": "SrAuSn", "space_group": "Pnma", "share_of_atoms": 0.857, "formation_energy_eV_per_atom": -0.815, "structure_is_from": "the Materials Project"}, {"formula": "Sn", "share_of_atoms": 0.143}], "energy_above_that_mixture_meV_per_atom": 76}, "notes_on_the_results": {"notes": ["No moments survive from a start with parallel spins."]}, "run_times": {"relaxation_and_ground_state": ["The learned potential PET-MAD, first guess at the structure, which DFT may not use (14 atoms): 16 s on 4 vCPUs (AMD EPYC).", "r²SCAN single point, 2 runs (14 atoms): 27 s (36 k-points, spin-polarised) and 28 s (135 k-points, light settings) on 4 vCPUs (Intel Xeon).", "r²SCAN single point, 2 runs (14 atoms): 9 s (240 k-points) and 13 s (135 k-points, spin-polarised, light settings) on 16 vCPUs (AMD EPYC).", "r²SCAN relaxation (14 atoms, 135 k-points, 5 steps): 27 s on 16 vCPUs (Intel Xeon).", "r²SCAN single point with band energies (14 atoms, 120 k-points, bands at 123 k-points): 16 s on 16 vCPUs (AMD EPYC).", "r²SCAN single point with density of states (14 atoms, 48 k-points, 384-point k-mesh for the density of states): 19 s on 16 vCPUs (Intel Xeon).", "r²SCAN+SOC single point with density of states (14 atoms, 48 k-points, 384-point k-mesh for the density of states): 66 s on 16 vCPUs (Intel Xeon).", "Together these used 45 vCPU-minutes."]}}